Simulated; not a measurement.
{"formula": "Na3Li3Mn2(CO3)2(PO4)2", "space_group": "P1", "property": "refractive index and optical absorption", "method": {"name": "r²SCAN+U by independent particles, moved to HSE06's gap, without excitons, local fields, phonons or spin–orbit coupling", "program": "dft", "known_error": "We have no test on magnets, and in our tests on 54 other crystals with direct gaps over 1.2 eV, it missed the refractive index measured below the gap by 3% on average."}, "notes": ["In a magnet one shift for all transitions is crude, and those within an ion's own shell, which colour many such crystals, are missing.", "The onsets share the error of HSE06's gap. We have no test on such salts of divalent manganese, and in our tests on ten ionic halides without moments, to which it gave 4 to 6 eV, HSE06 was 1.1 to 2.6 eV narrower than the measured band gap.", "The remaining notes are on the crystal's structure and ground state.", "In our tests on oxides of divalent Mn or Ni, the gap in r²SCAN with a U was mostly too narrow, by up to 1.8 eV.", "r²SCAN+U can choose the wrong magnetic order, or give one to a crystal that really has none."], "values": {"refractive_index_at_long_wavelengths": 1.59, "electronic_permittivity": 2.53, "refractive_index_at_589_nm": 1.61, "refractive_index_at_589_nm_by_polarisation": {"nearly perpendicular to the ac plane": 1.56, "at 21° from a": 1.62, "at 18° from c": 1.64}, "birefringence_at_long_wavelengths": 0.075, "birefringence_at_589_nm": 0.079, "abbe_number": 64, "onset_of_direct_absorption_at_1_per_μm_eV": 6.12, "onset_above_band_gap_eV": 0.96, "onset_of_direct_absorption_at_10_per_μm_eV": 7.81, "direct_absorption_at_589_nm_per_μm": 0, "efficiency_of_an_ideal_solar_cell_0.5_μm_thick_by_direct_absorption_percent": 0.0}, "structure": {"cell": {"a": 5.031, "b": 6.685, "c": 8.699, "alpha": 88.9, "beta": 86.42, "gamma": 89.24}, "sites": [["Na", "1a", 0, 0, 0], ["Na", "1a", 0.0018, 0.5094, 0.0073], ["Na", "1a", 0.5364, 0.507, 0.5041], ["Li", "1a", 0.0414, 0.2326, 0.3575], ["Li", "1a", 0.4696, 0.7683, 0.1497], ["Li", "1a", 0.5325, 0.0321, 0.5209], ["Mn", "1a", 0.0524, 0.7711, 0.6082], ["Mn", "1a", 0.4935, 0.2546, 0.8937], ["C", "1a", 0.5546, 0.2438, 0.2111], ["C", "1a", 0.947, 0.7712, 0.3047], ["P", "1a", 0.5496, 0.7584, 0.8455], ["P", "1a", 0.9981, 0.2593, 0.6576], ["O", "1a", 0.0577, 0.4516, 0.5619], ["O", "1a", 0.1001, 0.2648, 0.8202], ["O", "1a", 0.1287, 0.0886, 0.5606], ["O", "1a", 0.1993, 0.7625, 0.3187], ["O", "1a", 0.3047, 0.2476, 0.1891], ["O", "1a", 0.4416, 0.7651, 0.6843], ["O", "1a", 0.4505, 0.9365, 0.9458], ["O", "1a", 0.4613, 0.5708, 0.9406], ["O", "1a", 0.6425, 0.2355, 0.347], ["O", "1a", 0.6921, 0.2278, 0.6748], ["O", "1a", 0.7247, 0.2493, 0.0934], ["O", "1a", 0.7875, 0.7958, 0.426], ["O", "1a", 0.8571, 0.762, 0.8263], ["O", "1a", 0.8482, 0.7549, 0.1731]], "relaxed_in": "r²SCAN+U (U = 1.7 eV on Mn)", "starting_structure": "a calculated one from the Materials Project"}, "ground_state": {"method": "r²SCAN+U", "program": "dft", "energy_above_hull_meV_per_atom": 30, "magnetic_order": "antiferromagnetic"}, "notes_on_the_results": {"notes": ["Every transition is moved up by 1.07 eV, which makes the least direct gap 5.17 eV, as in HSE06. That is also its band gap, to within 0.02 eV.", "The transition across r²SCAN+U's least direct gap is forbidden or nearly so: its Kane energy 2|p|²/m is under 0.01 eV. The first transition at that point whose mean Kane energy is 1 eV or more lies 2.79 eV higher.", "Direct absorption that is under 1 per μm, but can still matter in a thick piece, begins at the least direct gap of 5.17 eV.", "Some polarisation reaches 1 per μm at 6.05 eV, and at 6.79 eV all of them do, a spread of 0.74 eV. The first polarisation lies at 38° from a and the last at 19° from c, 58° apart. In between, the strongest absorption falls back to 0.98 per μm, at 6.36 eV.", "Up to 12 eV, the mean ε₂, smoothed by 0.1 eV, has a peak of 2.7 at 9.2 eV."]}, "run_times": {"this_property": ["HSE06 single point with band energies (52 atoms, 12 k-points, bands at 6 k-points, spin-polarised): 2.3 min on 32 vCPUs (Intel Xeon).", "r²SCAN+U single point with independent-particle optics (52 atoms, 72 k-points, 323 bands, k·p interpolation between the k-points, spin-polarised): 10 min on 16 vCPUs (Intel Xeon).", "r²SCAN+U single point with independent-particle optics (52 atoms, 72 k-points, 1 k-point for the optics, 102 empty bands, spin-polarised): 6.1 min on 16 vCPUs (Intel Xeon).", "Together these used 5.5 vCPU-hours."]}}